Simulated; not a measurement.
{"formula": "Cu3Fe2(SeO3)6", "space_group": "P2_1/c", "property": "band gap", "method": {"name": "HSE06, without phonons or spin–orbit coupling", "program": "dft", "known_error": "In our tests on 44 magnetic insulators of 3d metals, HSE06 missed the measured gap, mostly an edge of absorption, by 0.7 eV on average, and was usually too wide."}, "notes": ["Excitations within a partly filled d shell can absorb light far below this gap.", "Coordinates of k are in the reciprocal axes of the conventional cell.", "The remaining notes are on the crystal's structure and ground state.", "r²SCAN+U can choose the wrong magnetic order, or give one to a crystal that really has none."], "structure": {"cell": {"a": 12.459, "b": 8.23, "c": 7.653, "beta": 96}, "sites": [["Cu", "2a", 0, 0, 0], ["Cu", "4e", 0.1195, 0.1279, 0.3637], ["Fe", "4e", 0.3239, 0.5065, 0.1314], ["Se", "4e", 0.1048, 0.6894, 0.1869], ["Se", "4e", 0.284, 0.0978, 0.0525], ["Se", "4e", 0.4562, 0.6993, 0.8586], ["O", "4e", -0.0029, 0.7321, 0.5452], ["O", "4e", 0.0165, 0.5389, 0.2477], ["O", "4e", 0.1773, 0.0341, 0.1553], ["O", "4e", 0.1719, 0.5942, 0.0367], ["O", "4e", 0.2473, 0.0131, 0.8541], ["O", "4e", 0.2475, 0.1997, 0.5076], ["O", "4e", 0.3689, 0.7342, 0.1872], ["O", "4e", 0.3886, 0.5281, 0.9091], ["O", "4e", 0.4449, 0.1145, 0.7533]], "relaxed_in": "r²SCAN+U (U = 2.5 eV on Fe)", "starting_structure": "a measured one from the Crystallography Open Database"}, "values": {"band_gap_eV": 3.41, "gap_type": "direct", "valence_top_at": "Γ", "conduction_bottom_at": "Γ", "least_direct_gap_eV": 3.41, "sizes_of_the_largest_moments_within_atomic_spheres_μB": {"Fe": 4.02, "Cu": 0.77, "O": 0.11}}, "ground_state": {"method": "r²SCAN+U", "program": "dft", "energy_above_hull_meV_per_atom": 0, "band_gap_eV": 1.32, "magnetic_order": "antiferromagnetic"}, "notes_on_the_results": {"notes": ["The conduction bands are as low at the zone-boundary point k = (0.5, 0.5, −0.5), to within 0.01 eV."]}, "run_times": {"this_property": ["HSE06 single point with band energies (58 atoms, 6 k-points, bands at 6 k-points, spin-polarised): 1.7 min on 32 vCPUs (Intel Xeon)."]}}